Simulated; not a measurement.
{"film": "amorphous In₂O₃", "defect": "two H in an oxygen vacancy", "method": "Plane-wave PAW DFT in VASP 6.6.1, with the potentials In_d, Ga_d_GW, Zn, O and H, at 450 eV, in a periodic amorphous cell of about 72 metal atoms, made self-consistent at the one k-point (¼, ¼, ¼). Each run begins with a rough one in PBEsol, which in a charged cell gives a BRMIX warning, as it starts from neutral atoms. Every run is a single point at a structure that r²SCAN relaxed in our DFT code, in a cell that a learned potential had quenched. A defect's structure is a minimum from a search about one site. It needn't be the lowest there, nor its charge the stable one. The cell has one defect for about 100 O, and a uniform background cancels any charge. Its O are matched to the perfect film's by the least movement, which also names any vacant site, and a distance from the defect is from the nearest of that site and its H. r²SCAN and LAK are meta-GGAs, and HSE06 is a screened hybrid. A shift is a core electron's binding energy, as XPS sees it, less its element's mean in the perfect cell. An initial-state shift has no hole, and is that of the depth of r²SCAN's 1s level, for the metals too. A shift with the hole comes from the cost in total energy of taking an electron from one atom's O 1s, In 3d, Ga 2p or Zn 2p shell and out of the cell, while the valence electrons relax, without spin, and the atoms and the other core electrons are held. That cost less the 1s level's depth is set against its mean over eight O, or two atoms of that metal, drawn at random from the perfect cell, and the difference is added to the initial-state shift. A defect's cell is aligned with the perfect one on the levels of the half of the atoms that lie furthest from the defect. The atoms described are any hydroxyl's O, the nearest metal to any H on metal and, where electrons are trapped, the nearby metal or pair of metals whose spheres gain most s electrons in r²SCAN. Beside an H, those must also match the metals that hold the electrons in our DFT code. If that leaves no O or no metal, the most changed one is added, which is that within 4 Å whose 1s level the defect moves most, up or down. In, Ga and Zn count as bonded to O within 2.65, 2.35 and 2.5 Å, and to H within 2.45, 2.2 and 2.25, and H to O within 1.3.", "film's_making": "The film is modelled by 7 cubic, periodic and stoichiometric cells of 180 atoms, with no surface and no hydrogen of their own. A learned potential cooled each from a melt, at 30 K/ps from 1,900 to 700 K, at no pressure. Most compositions were cooled more slowly, but those like this one then tend to crystallise. 5 more of this film's cells were dropped for beginning to crystallise. r²SCAN relaxed the cells to zero pressure, though a cube keeps a shear stress of about 1 GPa, and aged them: it put a vacancy (neutral, and +2) or a proton at each O, or a hydride beside each metal atom, relaxed, undid that and relaxed again, and kept any form that was over 0.04 eV lower with no O–O or metal–metal bond. A wider search can still find lower ones. A sputtered or ALD film isn't made so, and its structure may differ.", "known_errors": "An initial-state shift can have the wrong sign beside a defect: in our first 450 or so defects, r²SCAN's hole added 0.4 to 1.0 eV at a hydroxyl, and took 0.3 to 1.0 eV from a metal with trapped electrons, 0.2 ± 0.1 from a hydride's metal and 0.1 ± 0.2 from an O beside a vacancy. Beside a charged defect that was alone, with no free carriers, the shifts would be roughly 0.2 eV higher for each positive charge and lower for each negative one, which can be 100% of them, and that isn't added. The few drawn atoms leave the zero of the shifts with a hole unsure by about 0.04 eV, or 8% of a shift of 0.5 eV. In five defects' cells, a cutoff of 600 eV or four k-points moved r²SCAN's shifts by at most 0.01 eV, or 2% of their mean size. Between gases, such shifts were within about 5% of those of PySCF with all electrons, though each metal had only two or three gases. No larger cell was tried, and no second code has repeated a film.", "lab_check": "Against hydroxyls' measured O 1s shifts in eight crystalline hydroxides and oxyhydroxides, r²SCAN's were 14% (0.16 eV) off on average, mostly too small, which passes our bar of 25%. LAK's and HSE06's were 12% off. In amorphous InGaZnO₄, ZnGa₂O₄ and ZnAl₂O₄, seven separations of O 1s from a metal's line, less the same in that metal's own oxide, were 92% (0.23 eV) off in r²SCAN, which misses that bar, though the sources themselves scatter by 0.1 to 0.3 eV. The shifts of metal–metal bonds in GaSe and InSe had the right sign and were 33% too small, but are too few for a test. No shift at a vacancy or a hydride was checked.", "series": "XPS shifts: pairs of H in oxygen vacancies in amorphous In₂O₃", "cell": {"name": "cell 7, site 129", "atoms_with_no_defect": "In72 O108", "side_Å": 13.59, "film's_density_g/cm³": 6.77}, "charge": "0", "hydrogen_is": "two H on metals", "metals_about_the_vacant_site_in_the_perfect_film": "In4", "atoms_within_4_Å_of_the_defect_or_described_below,_by_their_numbers_in_this_cell,_xyz_in_Å": "the vacant site: -0.03 0.35 -0.01; H 179: 0.00 0.00 0.00; H 180: -1.33 1.65 -0.15; In 24: -1.49 3.11 -1.21; In 13: 1.20 -1.59 0.09; In 11: -1.52 -0.07 1.33; In 55: -0.98 -0.22 -1.93; O 145: 0.15 -1.49 1.92; In 31: 1.73 1.80 -0.89; O 161: -2.50 1.31 -2.29; O 150: -1.17 1.82 2.33; O 116: 0.57 1.00 -2.43; O 139: 0.15 -2.06 -1.68; O 175: -2.47 -0.93 -0.53; O 75: 0.52 3.57 -0.73; O 144: -3.54 0.86 1.23; O 147: -2.61 4.04 0.37; O 76: 2.69 -0.23 -0.54; O 169: 2.11 1.79 1.18; In 1: -3.98 0.67 -0.87; In 27: -3.09 2.81 2.09; In 2: 0.89 2.46 2.66; O 167: -1.79 3.94 -3.09", "atoms": [{"line": "O 1s of atom 161", "is": "the most changed O within 4 Å", "neighbours_(and_how_many_O_each_metal_has)": "In at 2.15 Å (6 O), In at 2.16 Å (5 O), In at 2.19 Å (5 O), In at 2.33 Å (4 O)", "from_the_defect_Å": 2.47, "in_the_perfect_film": "In at 2.12 Å (4 O), In at 2.18 Å (6 O), In at 2.25 Å (6 O), In at 2.28 Å (5 O)", "moved_from_there_Å": 0.36, "initial-state_shift_in_r²SCAN_eV": 0.07, "of_which_the_change_from_the_perfect_film_eV": -0.56, "shift_with_the_hole_eV": {"r²SCAN": 0.0, "LAK": 0.0, "HSE06": -0.01}}, {"line": "In 3d of atom 13", "is": "the nearest metal to an H on metal", "neighbours": "O at 2.10, 2.11, 2.12 and 2.16 Å; H at 1.99 Å; nearest metal In at 3.09 Å", "from_the_defect_Å": 1.99, "in_the_perfect_film": "O at 2.10, 2.11, 2.11, 2.19 and 2.21 Å; nearest metal In at 3.11 Å", "moved_from_there_Å": 0.11, "initial-state_shift_in_r²SCAN_eV": 0.49, "of_which_the_change_from_the_perfect_film_eV": 0.23, "shift_with_the_hole_eV": {"r²SCAN": 0.31, "LAK": 0.33, "HSE06": 0.29}}, {"line": "In 3d of atom 24", "is": "the nearest metal to an H on metal", "neighbours": "O at 2.08, 2.11, 2.14 and 2.33 Å; H at 1.81 Å; nearest metal In at 3.28 Å", "from_the_defect_Å": 1.81, "in_the_perfect_film": "O at 2.04, 2.04, 2.05 and 2.12 Å; nearest metal In at 3.21 Å", "moved_from_there_Å": 0.24, "initial-state_shift_in_r²SCAN_eV": 0.07, "of_which_the_change_from_the_perfect_film_eV": -0.27, "shift_with_the_hole_eV": {"r²SCAN": -0.15, "LAK": -0.16, "HSE06": -0.17}}], "other_atoms_within_4_Å": {"columns": "the atom (and its neighbours), its distance from the defect in Å, its initial-state shift in r²SCAN, and the change in that from the perfect film, in eV", "rows": ["In 11 (5 O and 2 H, was 6 O) 2.02 0.55 0.36", "In 55 (5 O and 1 H, was 6 O) 2.17 0.08 0.39", "O 145 (In4) 2.43 0.65 0.06", "In 31 (5 O, was 6 O) 2.45 -0.36 0.35", "O 150 (In4) 2.49 -0.05 0.17", "O 116 (In3) 2.57 -0.02 0.50", "O 139 (In3) 2.66 -0.04 0.08", "O 175 (In4) 2.70 0.55 0.19", "O 75 (In3) 2.72 -0.08 -0.31", "O 144 (In4) 2.73 -0.07 -0.10", "O 147 (In4, was In3) 2.75 0.06 -0.15", "O 76 (In4) 2.76 -0.07 0.07", "O 169 (In3) 2.84 -0.27 0.16", "In 1 (6 O) 2.92 0.16 0.10", "In 27 (6 O) 3.08 -0.16 0.04", "In 2 (5 O) 3.53 -0.03 0.03", "O 167 (In3) 3.75 -0.16 -0.13"]}, "initial-state_shifts_in_r²SCAN_of_the_cell's_107_O": {"mean_change_from_the_perfect_film_of_the_12_within_4_Å_eV": 0.0, "greatest_eV": {"here": 0.73, "at_the_same_sites_in_the_perfect_film": 0.82}, "number_over_+0.8_eV": {"here": 0, "at_the_same_sites_in_the_perfect_film": 1}}, "mean_seconds_for_one_hole_on_16_vCPUs,_with_the_last_two_starting_from_r²SCAN's_orbitals": {"the start in PBEsol": 264, "r²SCAN": 404, "LAK": 673, "HSE06": 2242}, "run_times": ["r²SCAN ground state, with core levels and field gradients, in VASP, 2 runs (180 to 181 atoms): 506 to 724 s each on 16 vCPUs (Intel Xeon).", "single points with a core hole in r²SCAN, then LAK, then HSE06, in VASP, 3 runs (181 atoms): 3,177 to 4,384 s each on 16 vCPUs (AMD EPYC, Intel Xeon).", "LAK ground state, with core levels and field gradients, in VASP (181 atoms): 895 s on 16 vCPUs (AMD EPYC).", "HSE06 ground state, with core levels and field gradients, in VASP (181 atoms): 2,312 s on 16 vCPUs (Intel Xeon)."]}